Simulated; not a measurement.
{"formula": "K3GdF6", "space_group": "P2_1/c", "property": "the electronic and static permittivities, Born charges and optical vibrations at Γ", "method": {"name": "the dielectric response, starting from the crystal as relaxed in PBE0", "program": "our DFT code", "as_run": ["Our DFT code calculated the response to a field and the vibrations at Γ by perturbation theory in PBE0, for the relaxed crystal, in its magnetic order. The force constants come from a coarser k-mesh than usual, on which soft polar vibrations come out too soft."], "in_general": "Perturbation theory gives the electronic permittivity and, except in most magnets, the Born charges. Where it can't take the ground state's functional, another stands in. Harmonic vibrations give the ions' part. Against measurements, r²SCAN's electronic permittivity was typically 5% off (HSE06's 2%), at worst 31% high or 66% low, and the top frequency 3%. Across 120 crystals, r²SCAN's static permittivity was typically 4% off below 20, and 21% above. Our DFT code gives the electrons' response and force constants. A repeat uses VASP. Our own scripts take slopes where runs give only forces or Berry phases, impose symmetry and sum rules, find the modes, and apply Gonze and Lee's formulas."}, "notes": ["Our DFT code calculated the response to a field and the vibrations at Γ by perturbation theory in PBE0, for the relaxed crystal, in its magnetic order. The force constants come from a coarser k-mesh than usual, on which soft polar vibrations come out too soft."], "caution": "Some of these results are doubtful; see the notes after them.", "structure": {"cell": {"a": 6.392, "b": 6.643, "c": 11.062, "beta": 124.09}, "sites": [["K", "2a", 0, 0, 0], ["K", "4e", 0.2236, 0.051, 0.7413], ["Gd", "2d", 0.5, 0, 0.5], ["F", "4e", 0.1671, 0.1779, 0.4498], ["F", "4e", 0.2491, 0.7302, 0.4207], ["F", "4e", 0.3971, 0.0685, 0.2759]], "relaxed_in": "PBE0", "starting_structure": "a calculated one from the Materials Project"}, "values": {"electronic_permittivity": null, "static_permittivity": null, "refractive_index": null, "birefringence": null, "lowest_optical_vibration_at_Γ_in_cm⁻¹": null, "highest_vibration_at_Γ_without_the_longitudinal_shift_in_cm⁻¹": null, "highest_vibration_at_Γ_with_the_longitudinal_shift_in_cm⁻¹": null}, "notes_on_the_results": {"notes": ["This tool's values are printed only as calculated, and are too unsure to count as results. It has a soft vibration that may be polar, which may need a finer k-mesh than is used for a cell of this size.", "Electronic permittivity ε∞, with the ions held: 1.89 along b, and from 1.88 to 1.90 in the plane of a and c, with a mean of 1.89. Well below the gap and above the vibrations, the mean gives a refractive index of 1.375, and the birefringence is 0.008.", "Born charges in e, as means over directions: K1 +1.19, K2 +1.15, Gd +3.41, F1 −1.15 (principal values −1.68, −0.91 and −0.87), F2 −1.15 (principal values −1.70, −0.90 and −0.85), F3 −1.15 (principal values −1.64, −0.97 and −0.83).", "The static permittivity is too unsure to count as a result. A polar vibration, at 17 cm⁻¹, is too near zero to tell whether the crystal would distort, since for such a vibration a real frequency under 38 cm⁻¹ can't be told from an imaginary one. As calculated, the static permittivity would be 9.52 along b, and from 7.27 to 81.0 in the plane of a and c, with a mean of 32.6. The polar vibrations' mean frequency, weighted by what each adds and taken over inverse squares, is only roughly 18 cm⁻¹.", "Optical vibrations at Γ, without the longitudinal shift, run from 17 to 453 cm⁻¹, and number 57. The lowest one's kinetic energy is 58% F, 23% K and 18% Gd, and the highest one's 100% F. With the field that a long polar wave brings, the polar vibrations reach 430 cm⁻¹ at most, so the highest frequency is still the 453 of one that isn't polar."], "on_the_method": {"caveats": ["This tool's values are printed only as calculated, and are too unsure to count as results. It has a soft vibration that may be polar, which may need a finer k-mesh than is used for a cell of this size.", "The static permittivity is too unsure to count as a result. A polar vibration, at 17 cm⁻¹, is too near zero to tell whether the crystal would distort, since for such a vibration a real frequency under 38 cm⁻¹ can't be told from an imaginary one."]}}, "run_times": {"this_calculation": ["Our DFT code, PBE0 DFPT Γ-point phonons with their ground state (20 atoms, 12 k-points, spin-polarised): 33 min on 32 vCPUs (AMD EPYC).", "Our DFT code, PBE0 single point (20 atoms, 8 k-points, spin-polarised): 23 s on 16 vCPUs (AMD EPYC).", "Our DFT code, PBE0 DFPT permittivity and Born charges with their ground state (20 atoms, 8 k-points, spin-polarised): 4.8 min on 32 vCPUs (AMD EPYC).", "Together these used 21 vCPU-hours."]}}